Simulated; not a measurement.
{"formula": "PbTiO3", "space_group": "P4mm", "property": "a dopant's or impurity's charge states, levels and formation energy", "of": {"defect": "Zr on Ti's site"}, "series": ["Guests on Ti's site in PbTiO3 (P4mm)", "Zr on Ti's site in different crystals"], "results": {"r²SCAN": {"method": {"name": "r²SCAN supercell at one k-point, searched from several starting structures in PBEsol, corrected for its size, and set against HSE06's band edges, with the energies of the states that are stable or nearly so from a larger supercell of 115 atoms", "program": "VASP 6.6.1 for the supercells and the alignment of the band edges, and our DFT code for the host's permittivities, gap in HSE06 and competing phases, with our own scripts for the search, the relaxations and the size correction", "known_error": "As it's run here, against 33 measured levels of 4d and 5d metals on a site (21 in Si or Ge), this method was 0.18 eV off on average, or 14% of the gap (35% at worst), and mostly too high, where guessing mid-gap is 26% off. Any that it didn't find in the gap (5) count as at its edge. That passed our mark. The tests of the method as it's run here weren't blind: the calculation, and our rules for which values count, were refined after results on those cases had been seen, though nothing was fitted to them. Formation energies were checked only for 8 interstitial 3d metals in Si, and were 0.43 eV (16%) from measured ones on average, and mostly too low.", "formation_energies": "They are VASP's, all raised by 0.13 eV, which is our DFT code's difference from it on single points at a charge of 0, each with its own elements. That is because VASP's PAW files here are lighter."}, "values": {"host_band_gap_in_HSE06_eV": 3.06, "stable_charges": [0], "transition_levels": [], "formation_energy_with_fermi_level_at_valence_band_top_eV": {"0": 0.38}, "formation_energy_with_fermi_level_in_mid_gap_eV": 0.38, "growth_for_these_energies": {"favours_the_defect": "most", "chemical_potentials_from_elements_at_0_K_eV": {"Zr": -6.26, "Ti": -5.26}, "in_equilibrium_with": ["solid PbO from the Materials Project", "solid ZrO₂ from the Materials Project"]}}, "bader_charges": {"method": "Bader's partition of r²SCAN's density in our DFT code, on VASP's structures and spins, in units of e. They are usually much smaller than formal charges.", "by_the_cell's_charge": {"0": {"guest": 2.61, "atom_that_it_replaces": 2.28, "nearest_neighbours": [{"element": "O", "count": 5, "mean_charge": -1.3, "in_the_perfect_crystal": -1.25}]}}}, "second_code": {"method": "Our DFT code repeated the stable states in r²SCAN as single points on VASP's structures and spins, with its own PAW files and its own energies of the elements. It then searched each for a lower electronic state, with the spin free and the atoms held. The structures, the band edges, any change in a larger supercell and any hydrogen-like estimate are taken from the first calculation, so those aren't checked.", "formation_energy_from_the_elements_in_mid_gap": {"VASP_eV": -0.74, "dft_eV": -0.61, "difference_as_percent": 17.5}, "search_by_charge": {"0": "It found no state more than 0.05 eV lower."}}}, "HSE06": {"method": {"name": "HSE06 supercell at one k-point, with the atoms relaxed from where r²SCAN left them after a search in PBEsol, and corrected for its size, with r²SCAN's changes of energy in a larger supercell of 115 atoms", "program": "Our DFT code, after the semilocal runs in VASP 6.6.1, with our own scripts for the search, the relaxations and the size correction", "known_error": "As it's run here, against 33 measured levels of 4d and 5d metals on a site (21 in Si or Ge), this method was 0.12 eV off on average, or 10% of the gap (32% at worst), and mostly too high, where guessing mid-gap is 26% off. Any that it didn't find in the gap (6) count as at its edge. That passed our mark. The tests of the method as it's run here weren't blind: the calculation, and our rules for which values count, were refined after results on those cases had been seen, though nothing was fitted to them."}, "values": {"host_band_gap_eV": 3.12, "stable_charges": [0], "transition_levels": []}}, "DD-RSH-CAM": {"method": {"name": "DD-RSH-CAM supercell at one k-point, with the atoms relaxed from where r²SCAN left them after a search in PBEsol, and corrected for its size, with r²SCAN's changes of energy in a larger supercell of 115 atoms", "program": "Our DFT code, after the semilocal runs in VASP 6.6.1, with our own scripts for the search, the relaxations and the size correction", "known_error": "As it's run here, against 31 measured levels of 4d and 5d metals on a site (21 in Si or Ge), this method was 0.17 eV off on average, or 13% of the gap (32% at worst), and mostly too high, where guessing mid-gap is 25% off. Any that it didn't find in the gap (6) count as at its edge. That passed our mark. It gave no value for 2 more. The tests of the method as it's run here weren't blind: the calculation, and our rules for which values count, were refined after results on those cases had been seen, though nothing was fitted to them."}, "values": {"host_band_gap_eV": 3.86, "stable_charges": [0], "transition_levels": []}}}, "agreement": "The functionals r²SCAN, HSE06 and DD-RSH-CAM agree that this defect stays neutral, with no donor or acceptor level. These results aren't independent: the hybrids start from r²SCAN's structures and spins, or from each other's, and try no other charge, and r²SCAN takes HSE06's band edges.", "formation_energy_from_the_elements_in_mid_gap": {"about": "The guest comes from its element at 0 K, and any atom that it replaces returns to its own, so no compound limits their chemical potentials. The Fermi level is in the middle of HSE06's gap, and each method has its own lowest charge there. The elements have r²SCAN's structures and magnetic orders in each method, but for weak moments and moves worth under 0.05 eV, and any change that r²SCAN found in a larger supercell is added in each. Unless it's noted otherwise, the r²SCAN and rev-vdW-DF2 values are VASP's, shifted by our DFT code's difference from it on single points in r²SCAN. The HSE06 value comes from the same code and supercells as its levels, with no dispersion forces. The rev-vdW-DF2 value comes from single points in VASP on r²SCAN's structures and spins, at each charge within 0.5 eV of the lowest in r²SCAN. HSE06's and rev-vdW-DF2's formation energies haven't been checked against measurements. HSE06's value rests on elemental Ti and Zr, and a hybrid is poorly suited to a metal with partly filled d bands.", "r²SCAN": {"program": "VASP, shifted towards our DFT code", "charge": 0, "energy_eV": -0.61}, "HSE06": {"program": "our DFT code", "charge": 0, "energy_eV": -0.58, "by_charge_with_fermi_level_at_valence_band_top_eV": {"0": -0.58}}, "rev-vdW-DF2": {"program": "VASP, shifted towards our DFT code", "charge": 0, "energy_eV": -0.52}, "agreement": {"on_the_sign": "they agree", "spread_eV": 0.09, "spread_as_percent_of_the_mean_size": 16}}, "explaining_quantities": {"about": "These are for the first supercell, and the charges that came out stable, except those whose energy is only an estimate. Each functional relaxes from the last one's structure, and stops once it's predicted to gain under 8 meV more (16 in r²SCAN, after its first step), so distances may be a few hundredths of an Å off its own minimum, or still the last one's. One k-point can split bonds that should be equal, by as much as 6% for a soft centre in a narrow gap, and so a splitting of that size doesn't show a real distortion. A guest's move off its site may be false too. Orbitals are Kohn–Sham ones at the supercell's one k-point, which misses the band edges, and count from that functional's own valence-band top with no correction for the cell's charge, so they aren't transition levels. The nearest atoms needn't all be bonded.", "host_band_edges_on_r²SCAN's_structure_with_the_mean_potentials_aligned": {"r²SCAN": {"valence_band_top_eV": 0.0, "conduction_band_bottom_eV": 2.14}, "HSE06": {"valence_band_top_eV": -0.37, "conduction_band_bottom_eV": 2.69}}, "host_static_permittivity_in_r²SCAN_principal_values": [16.8, 52.2, 52.2], "r²SCAN": {"moments_and_shares": "within VASP's atomic spheres", "nearest_atoms_of_the_replaced_atom_Å": {"O": [1.76, 1.97, 1.97, 1.97, 1.97]}, "by_charge": {"0": {"no_atom_moved_in_this_functional": true, "nearest_atoms_Å": {"O": [1.95, 2.06, 2.07, 2.07, 2.07]}, "guest_off_its_site_Å": 0.02, "largest_move_of_a_host_atom_Å": 0.17, "the_cell's_moment_μB": 0, "highest_filled_orbital": {"eV": -0.53, "percent_on_the_guest": 0}, "lowest_empty_orbital": {"eV": 2.18, "percent_on_the_guest": 2}}}}, "HSE06": {"moments_and_shares": "Hirshfeld's and Voronoi's, in our DFT code", "nearest_atoms_of_the_replaced_atom_Å": {"O": [1.72, 1.98, 1.98, 1.98, 1.98]}, "by_charge": {"0": {"nearest_atoms_Å": {"O": [1.92, 2.07, 2.07, 2.07, 2.07]}, "guest_off_its_site_Å": 0.01, "largest_move_of_a_host_atom_Å": 0.19, "the_cell's_moment_μB": 0, "highest_filled_orbital": {"eV": -0.55, "percent_on_the_guest": 0}, "lowest_empty_orbital": {"eV": 3.18, "percent_on_the_guest": 2}}}}, "DD-RSH-CAM": {"moments_and_shares": "Hirshfeld's and Voronoi's, in our DFT code", "nearest_atoms_of_the_replaced_atom_Å": {"O": [1.71, 1.98, 1.98, 1.98, 1.98]}, "by_charge": {"0": {"nearest_atoms_Å": {"O": [1.91, 2.07, 2.07, 2.07, 2.07]}, "guest_off_its_site_Å": 0.0, "largest_move_of_a_host_atom_Å": 0.2, "the_cell's_moment_μB": 0, "highest_filled_orbital": {"eV": -0.54, "percent_on_the_guest": 0}, "lowest_empty_orbital": {"eV": 3.92, "percent_on_the_guest": 2}}}}}, "structure": {"host": {"relaxed_in": "r²SCAN", "relaxed_by": "our DFT code", "cell": {"a": 3.842, "c": 4.483}, "sites": [["Pb", "1a", 0, 0, 0], ["Ti", "1b", 0.5, 0.5, 0.4515], ["O", "1b", 0.5, 0.5, 0.8398], ["O", "2c", 0.5, 0, 0.3487]], "starting_structure": "a measured one from the Crystallography Open Database"}, "defect_in_r²SCAN": {"supercell_vectors_Å": [[7.685, -3.842, 4.483], [3.842, 7.685, -4.483], [-3.842, 7.685, 4.483]], "the_16_nearest_atoms_from_the_guest_by_charge_Å": {"0": [["O", 0.0, 0.0, 1.95], ["O", -0.01, 2.01, -0.48], ["O", 0.0, -2.01, -0.49], ["O", -2.01, -0.01, -0.49], ["O", 2.01, 0.0, -0.49], ["O", 0.0, 0.01, -2.64], ["Pb", 1.96, 1.97, -2.05], ["Pb", -1.97, 1.97, -2.05], ["Pb", 1.97, -1.97, -2.05], ["Pb", -1.98, -1.97, -2.06], ["Pb", 1.9, -1.91, 2.47], ["Pb", -1.93, -1.9, 2.47], ["Pb", -1.92, 1.91, 2.47], ["Pb", 1.93, 1.93, 2.5], ["Ti", 0.0, -3.88, 0.0], ["Ti", 0.0, 3.88, 0.01]]}}}, "notes": {"on all the methods": ["Charges from +2 to −2 were calculated, in a supercell of 60 atoms whose images lie 9.7 Å apart. There, at one mean-value k-point, away from Γ, VASP relaxed 23 defect structures with PBEsol, and then, with r²SCAN, the best at each charge that the defect held. A relaxation stops, often at its first step in the second functional, once it is predicted to gain under 4 meV more in the first or 8 meV in the second (16 after its first step), and that gain is counted. One that runs out of steps may have up to 50 meV left. The size correction (after Kumagai and Oba) uses a static permittivity of 17 to 52 by axis. Of the structures in PBEsol, 4 began from random distortions, at a charge of 0. Where PBEsol left other forms near the best there, the lowest few were relaxed in r²SCAN too. That stage found no clearly lower state that is counted.", "An electron that might trap itself beside it wasn't sought.", "Only the nearest neighbours are listed, so longer bonds may be left out.", "Every value leaves out spin–orbit coupling, which in r²SCAN narrows the host's gap by 0.02 eV (1%).", "The host was relaxed with its symmetry kept. On a coarser k-mesh that both codes took, VASP's gap with the supercell's PAW files differs from our DFT code's in HSE06 by −0.065 eV (−2.1%), and in DD-RSH-CAM by −0.062 eV (−1.7%). The conduction-band bottom is set by our DFT code's gap, so depths below it from VASP's cells would change by as much against VASP's own.", "DD-RSH-CAM's share of exact exchange comes from the electronic permittivity in r²SCAN, and wasn't made self-consistent. Fitted to the screening in the random-phase approximation on r²SCAN's bands, its inverse range is 1.40 Å⁻¹.", "The search can still miss a lower structure. In 91 settled defects of a random sample, twelve further random starting structures at each charge that they held lowered the least energy at some Fermi level by over 0.1 eV in 11, in r²SCAN's first supercell. The median of those falls was 0.4 eV (17% of the gap), and the largest 1.9 eV. Counting unstable charges too, 27 of 424 states fell by over 0.1 eV. This record's values include no such further random structures.", "To scale any error here, 0.1 eV is 3.3% of this crystal's gap in HSE06. The tests and other runs of ours that the methods' notes cite mostly used earlier builds of the programs."], "on r²SCAN": ["Aligned by the mean electrostatic potential, HSE06's valence-band top lies 0.37 eV below r²SCAN's, and its conduction-band bottom 0.55 eV above r²SCAN's, whose gap is 2.14 eV with the supercell's settings. Unless it is said below, a deep level stays put while those edges move, so its depth changes by that edge's shift.", "With r²SCAN, VASP also relaxed the states that are stable or nearly so in a larger supercell, of 115 atoms whose images lie 12.2 Å apart, and corrected them likewise. That changed their energies by 0.00 eV at 0. The results include those changes, while the structures are the first cell's. Any other charge takes the change of the nearest one that was repeated. Counting from the valence-band top, the first cell alone gave no level in the gap.", "The defect is neutral at every Fermi level, with no level in the gap.", "At a charge of 0, it has 5 O at 1.95 to 2.07 Å, where Ti had 5 O at 1.74 to 1.98 Å.", "Where Zr has a partly filled d or f shell, its levels are less sure, since r²SCAN misplaces such a shell.", "With the Fermi level at the valence-band top, the formation energy is 1.92 eV at a charge of +2. By these runs that charge is never stable, and in a larger cell the defect may not keep it.", "O₂ is taken as no richer than at 1000 K and 1 bar, and all else is at 0 K.", "In such a compound of Pb and Ti, HSE06's gap may be too wide as well as too narrow, and the levels' depths err with it. The edges' error also passes into the formation energies of charged states, and of those with a shallow or localised carrier.", "The chemical potentials rest on energies at 0 K in r²SCAN, by our DFT code, of the elements, the host and any competing phases, each relaxed within its symmetry and searched for lower magnetic states in small cells. Those phases were picked from lists of known and predicted crystals by earlier calculations and learned potentials' estimates, so one may have been missed. Unmeasured cells that seem to be only the host with a little of the guest weren't counted.", "The formation energy depends only on the difference between the two chemical potentials, and other pairs may give the same."], "on HSE06": ["Our DFT code then relaxed the perfect cell and two of the defect's structures in HSE06, on the same lattice. The perfect cell's atoms moved by up to 0.04 Å, which gained 0.22 eV, and the defect's structures were given the same moves beforehand. The valence-band top and the gap of 3.12 eV are HSE06's by our DFT code for the crystal's own cell, whose atoms were relaxed likewise, but on a k-mesh and with its symmetry kept. That widened the gap by 0.06 eV.", "At each structure's end our DFT code searched for a lower electronic state, with the net spin free. The atoms were held in that search, so it can miss a state that is lower only once they have moved. For the states that count it found none more than 0.03 eV lower.", "With r²SCAN, VASP also relaxed the states that are stable or nearly so in a larger supercell, of 115 atoms whose images lie 12.2 Å apart, and corrected them likewise. That changed their energies by 0.00 eV at 0. HSE06 wasn't run in that cell, and its energies at those charges are given the same changes. Any other charge takes the change of the nearest one that was repeated.", "The defect is neutral at every Fermi level, with no level found in the gap. No positive state was found to be stable in the gap. No negative state was found to be stable in the gap.", "Counting from the valence-band top, the study from r²SCAN's energies, in HSE06's gap of 3.06 eV on r²SCAN's structure, has no level in the gap.", "At a charge of 0, it has 5 O at 1.92 to 2.07 Å, where Ti had 5 O at 1.70 to 1.98 Å.", "The defect's own relaxation in HSE06 gained 0.03 eV at +2 and 0.01 eV at 0.", "Where Zr has a partly filled d or f shell, its levels are less sure, since its starting structures and spins come from semilocal functionals, and a hybrid too can misplace such a shell.", "In such a compound of Pb and Ti, HSE06's gap may be too wide as well as too narrow, and the levels' depths err with it."], "on DD-RSH-CAM": ["Our DFT code then relaxed the perfect cell and two of the defect's structures in DD-RSH-CAM, on the same lattice. The perfect cell's atoms moved by up to 0.05 Å, which gained 0.43 eV, and the defect's structures were given the same moves beforehand. The valence-band top and the gap of 3.86 eV are DD-RSH-CAM's by our DFT code for the crystal's own cell, whose atoms were relaxed likewise, but on a k-mesh and with its symmetry kept. That widened the gap by 0.10 eV. DD-RSH-CAM's share of exact exchange falls from 100% at short range to 17% at long range, which is the inverse of the crystal's electronic permittivity, and is half way between at 0.3 Å. Where a band edge is made of d levels whose shell isn't full, DD-RSH-CAM's gap can be far too wide: by 1 to 3 eV in the monoxides from MnO to NiO (Liu et al., 2020, J. Phys.: Condens. Matter 32, 015502). In our tests it is 0.7 eV too wide in TiO₂, whose shell is empty, and in LiCoO₂, whose cobalt has no moment, it is 6.5 eV where HSE06 gives 4.2.", "At each structure's end our DFT code searched for a lower electronic state, with the net spin free. The atoms were held in that search, so it can miss a state that is lower only once they have moved. For the states that count it found none more than 0.03 eV lower.", "With r²SCAN, VASP also relaxed the states that are stable or nearly so in a larger supercell, of 115 atoms whose images lie 12.2 Å apart, and corrected them likewise. That changed their energies by 0.00 eV at 0. DD-RSH-CAM wasn't run in that cell, and its energies at those charges are given the same changes. Any other charge takes the change of the nearest one that was repeated.", "The defect is neutral at every Fermi level, with no level found in the gap. No positive state was found to be stable in the gap (though the crossing (+2/0) lies only 0.24 eV inside the valence band). No negative state was found to be stable in the gap.", "Counting from the valence-band top, the study from r²SCAN's energies, in HSE06's gap of 3.1 eV, has no level in the gap.", "At a charge of 0, it has 5 O at 1.91 to 2.07 Å, where Ti had 5 O at 1.69 to 1.98 Å.", "At a charge of +2 it can rearrange, but the best such structure that was found misses being stable by 0.48 eV where it comes nearest: it has 6 O at 1.95 to 2.14 Å, where Ti had 5 O at 1.69 to 1.98 Å, and lies 0.6 Å off the site, and one O atom has moved 1.3 Å off its site, and two O have formed a bond of 1.44 Å.", "The defect's own relaxation in DD-RSH-CAM gained 0.07 eV at +2 and 0.01 eV at 0.", "Where Zr has a partly filled d or f shell, its levels are less sure, since its starting structures and spins come from semilocal functionals, and a hybrid too can misplace such a shell."]}, "run_times": ["HSE06 single point, with a search for lower states, in our DFT code (60 atoms): 396 s on 8 vCPUs (AMD EPYC).", "HSE06 relaxation, with a search for lower states, in our DFT code, 3 runs (60 atoms): 192 to 428 s each on 8 vCPUs (AMD EPYC, Intel Xeon).", "HSE06 band edges of the host in our DFT code (5 atoms): 8 s on 16 vCPUs (AMD EPYC).", "HSE06 relaxation of the host's own cell in our DFT code (5 atoms): 46 s on 8 vCPUs (Intel Xeon).", "HSE06 band edges of the host in our DFT code (5 atoms): 23 s on 8 vCPUs (Intel Xeon).", "DD-RSH-CAM single point, with a search for lower states, in our DFT code (60 atoms): 433 s on 8 vCPUs (AMD EPYC).", "DD-RSH-CAM relaxation, with a search for lower states, in our DFT code, 3 runs (60 atoms): 428 to 583 s each on 8 vCPUs (AMD EPYC).", "DD-RSH-CAM band edges of the host in our DFT code (5 atoms): 13 s on 16 vCPUs (AMD EPYC).", "DD-RSH-CAM relaxation of the host's own cell in our DFT code (5 atoms): 74 s on 8 vCPUs (Intel Xeon).", "DD-RSH-CAM band edges of the host in our DFT code (5 atoms): 29 s on 8 vCPUs (AMD EPYC).", "HSE06 single point of a reference in our DFT code, 2 runs (2 atoms): 37 to 41 s each on 8 vCPUs (AMD EPYC).", "r²SCAN single point, with a search for lower states, in our DFT code, 2 runs (60 atoms): 34 to 57 s each on 8 vCPUs (AMD EPYC, Intel Xeon).", "r²SCAN single point of a reference in our DFT code, 2 runs (2 atoms): 6 to 8 s each on 8 vCPUs (AMD EPYC)."]}